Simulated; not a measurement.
{"formula": "CdGa4P4S", "space_group": "R3m", "property": "point defect", "of": {"defect": "Ga on Cd's site"}, "method": {"name": "HSE06 supercell at one k-point, with the atoms held where r²SCAN left them after a search in PBEsol, and corrected for its size", "program": "VASP 6.6.1, with our DFT code for the band gap and the permittivities, and pydefect 0.10.1 for the correction", "known_error": "This sort of defect wasn't checked systematically, but donors' levels deeper than 0.1 eV were 0.3 eV from measured ones on average, and anion vacancies' 0.5 eV."}, "notes": ["Charges from +1 to −1 were calculated, in a supercell of 70 atoms whose images lie 10.3 Å apart. There, at one mean-value k-point, away from Γ, VASP relaxed twelve defect structures with PBEsol, and then, with r²SCAN, the best at each charge that the defect held. A relaxation stops, often at its first step in the second functional, once it is predicted to gain under 4 meV more in the first or 8 meV in the second, and that gain is counted. One that runs out of steps may have up to 50 meV left. The size correction (after Kumagai and Oba) uses a static permittivity of 11.1 to 11.2 by axis.", "Only the nearest neighbours are listed, so longer bonds may be left out.", "The remaining notes are on the crystal's structure and ground state.", "The gap in r²SCAN is typically 20 to 30% too narrow, by our tests."], "values": {"host_band_gap_eV": 2.36, "stable_charges": [1, -1], "transition_levels": [{"charges": "+1/-1", "above_valence_band_eV": 2.07, "below_conduction_band_eV": 0.29}]}, "structure": {"cell": {"a": 3.885, "c": 48.454}, "sites": [["Cd", "3a", 0, 0, 0], ["Ga", "3a", 0, 0, 0.1969], ["Ga", "3a", 0, 0, 0.4007], ["Ga", "3a", 0, 0, 0.5947], ["Ga", "3a", 0, 0, 0.7988], ["P", "3a", 0, 0, 0.0516], ["P", "3a", 0, 0, 0.2459], ["P", "3a", 0, 0, 0.4497], ["P", "3a", 0, 0, 0.8478], ["S", "3a", 0, 0, 0.6421]], "relaxed_in": "r²SCAN", "starting_structure": "a calculated one, made by putting other elements into a structure from the Materials Project or the Crystallography Open Database and relaxing it with the learned potential PET-OMat"}, "ground_state": {"method": "r²SCAN", "program": "our DFT code", "energy_above_hull_meV_per_atom": 21, "magnetic_order": "none"}, "notes_on_the_results": {"notes": ["VASP then ran HSE06 on three of the defect's structures and on the perfect cell, with the atoms held. Those are the states that were stable in r²SCAN or might become so, and the hybrid hasn't tested any other charge. The valence-band top is the perfect cell's highest level, moved by r²SCAN's step from its k-point to the true top, and the gap of 2.4 eV is HSE06's by our DFT code.", "As the Fermi level rises through the gap, the defect's charge goes from +1 to −1. (+1/−1) lies 2.07 eV above the valence-band top and 0.29 eV below the conduction-band bottom. It takes more than one electron at once (negative U), and there the charge 0 lies 0.15 eV higher.", "Counting from the valence-band top, the study from r²SCAN's energies, in the same gap, has (+1/−1) at 1.96 eV.", "At a charge of +1, it has 3 S at 2.32 Å and 1 P at 2.40 Å, where Cd had 1 P at 2.50 Å and 3 S at 2.54 Å. At a charge of −1, it has 2 S at 2.49 Å, 1 P at 2.51 Å and 2 Cd at 2.90 Å, where Cd had 1 P at 2.50 Å and 3 S at 2.54 Å (of which 1 S is now 3.38 Å away), and lies 1.2 Å off the site."]}, "run_times": {"this_property": ["Our DFT code, r²SCAN single point (10 atoms, 49 k-points): 6 s on 4 vCPUs (Intel Xeon Platinum 8375C).", "Our DFT code, HSE06 single point with band energies (10 atoms, 49 k-points, bands at 1 k-point): 39 s on 16 vCPUs (AMD EPYC).", "Our DFT code, r²SCAN single point with band energies (10 atoms, 121 k-points, bands at 4 k-points): 23 s on 4 vCPUs (Intel Xeon Platinum 8259CL).", "Our DFT code, r²SCAN DFPT Γ-point phonons, permittivity and Born charges with their ground state (10 atoms, 100 k-points, 675-point k-mesh for the density and further k-points of its own for the field's response): 76 s on 16 vCPUs (Intel Xeon).", "pydefect, finite-size charge corrections, 16 runs: 2 to 4 s each on 4 vCPUs (AMD EPYC), summing to 44 s.", "Its runs, timed or not, include those on the perfect crystal, and the semilocal search for the defect's structures."]}}